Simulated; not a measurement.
{"formula": "Ca5GeSe6", "space_group": "C2/m", "property": "electric field gradients and quadrupole couplings", "method": {"name": "r²SCAN+rVV10", "program": "dft", "known_error": "In our tests on 74 crystals, 83 quadrupole couplings of various elements lay typically 10% from the measured ones, and within 25% four times in five, though small ones can be far off."}, "notes": ["The gradients are for atoms at rest. Vzz is the tensor's principal value of largest size. A coupling is the size of eQVzz/h, for the isotope's tabulated quadrupole moment Q (Stone, IAEA, INDC(NDS)-0833, 2021). A site's number counts its element's sites in the structure's order.", "The remaining notes are on the crystal's structure and ground state.", "The gap in r²SCAN+rVV10 is typically 20 to 30% too narrow, by our tests."], "structure": {"cell": {"a": 7.191, "b": 12.453, "c": 7.19, "beta": 109.47}, "sites": [["Ca", "2a", 0, 0, 0], ["Ca", "4g", 0, 0.3338, 0], ["Ca", "4h", 0, 0.1667, 0.5], ["Ge", "2d", 0, 0.5, 0.5], ["Se", "4i", 0.2543, 0, 0.7459], ["Se", "8j", 0.2461, 0.3361, 0.7469]], "relaxed_in": "r²SCAN+rVV10", "starting_structure": "a calculated one from the Alexandria database"}, "values": {"sites": {"Ca1": {"Vzz_1e21_V_per_m2": 0.79, "asymmetry": 0.32, "Vzz_axis": "towards a neighbouring Se", "isotope": "43Ca", "quadrupole_coupling_size_MHz": 0.778, "highest_NQR_line_MHz": 0.165}, "Ca2": {"Vzz_1e21_V_per_m2": -0.41, "asymmetry": 0.04, "Vzz_axis": "towards a neighbouring Se", "isotope": "43Ca", "quadrupole_coupling_size_MHz": 0.404, "highest_NQR_line_MHz": 0.087}, "Ca3": {"Vzz_1e21_V_per_m2": 0.115, "asymmetry": 0.27, "Vzz_axis": "at 49° to its shortest bond (to Se)", "isotope": "43Ca", "quadrupole_coupling_size_MHz": 0.114, "highest_NQR_line_MHz": 0.024}, "Ge": {"Vzz_1e21_V_per_m2": -0.144, "asymmetry": 0.21, "isotope": "73Ge", "quadrupole_coupling_size_MHz": 0.683, "highest_NQR_line_MHz": 0.113}, "Se1": {"Vzz_1e21_V_per_m2": 9.47, "asymmetry": 0.06}, "Se2": {"Vzz_1e21_V_per_m2": 9.42, "asymmetry": 0.03}}}, "ground_state": {"method": "r²SCAN+rVV10", "program": "dft", "energy_above_hull_meV_per_atom": 40, "magnetic_order": "none"}, "run_times": {"this_property": ["r²SCAN+rVV10 single point with electric field gradients (12 atoms, 135 k-points): 11 s on 16 vCPUs (AMD EPYC)."]}}